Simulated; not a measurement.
{"formula": "Cr3BO6", "space_group": "Pnma", "property": "band gap", "method": {"name": "HSE06, without phonons or spin–orbit coupling", "program": "dft", "known_error": "In our tests on 44 magnetic insulators of 3d metals, HSE06 missed the measured gap, mostly an edge of absorption, by 0.7 eV on average, and was usually too wide."}, "notes": ["HSE06's band edges were sought on its k-mesh, at points where the ground state's bands lie at or near their edges, and where its own levels pointed to a narrower gap. So a place that symmetry doesn't fix is usually taken from those bands, and is only rough.", "Excitations within a partly filled d shell can absorb light far below this gap.", "Coordinates of k are in the reciprocal axes of the conventional cell.", "The remaining notes are on the crystal's structure and ground state.", "r²SCAN+U can choose the wrong magnetic order, or give one to a crystal that really has none."], "caution": "The crystal's structure or ground state is in some doubt; see the notes after the results.", "structure": {"cell": {"a": 9.891, "b": 8.406, "c": 4.426}, "sites": [["Cr", "4c", 0.0954, 0.25, 0.0228], ["Cr", "8d", 0.1282, 0.5695, 0.5016], ["B", "4c", 0.2787, 0.25, 0.5793], ["O", "4c", 0.2769, 0.25, 0.2535], ["O", "4c", 0.4186, 0.25, 0.7162], ["O", "8d", 0.0326, 0.0815, 0.2664], ["O", "8d", 0.2112, 0.1098, 0.7278]], "relaxed_in": "r²SCAN+U (U = 1 eV on Cr)", "starting_structure": "a measured one from the Crystallography Open Database"}, "values": {"band_gap_eV": 4.23, "gap_type": "indirect, but nearly direct", "valence_top_at": "near k = (0, 0.33, 0.2)", "conduction_bottom_at": "Γ", "least_direct_gap_eV": 4.26, "least_direct_gap_at": "near k = (0, 0.41, 0.14)", "sizes_of_the_largest_moments_within_atomic_spheres_μB": {"Cr": 2.37}}, "ground_state": {"method": "r²SCAN+U", "program": "dft", "energy_above_hull_meV_per_atom": 21, "band_gap_eV": 2.7, "magnetic_order": "antiferromagnetic", "kind_of_order_is_decided_in_this_method": false}, "notes_on_the_results": {"notes": ["The remaining notes are on the crystal's structure and ground state.", "The magnetic order is undecided, since the lowest states are too close to rank with confidence.", "The gap depends on the order: in r²SCAN+U and on the same k-points, another state, with a net moment of 3.0 μB per formula unit, has a gap that is 0.14 eV narrower.", "In its magnetic order, a distortion shifts atoms by up to 0.01 Å, which is averaged out in the structure that is given."]}, "run_times": {"this_property": ["HSE06 single point with band energies (40 atoms, 45 k-points, bands at 10 k-points, spin-polarised): 3.4 min on 32 vCPUs (AMD EPYC)."]}}